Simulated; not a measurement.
{"formula": "La2Ti3O9", "space_group": "P2_1", "property": "band gap", "method": {"name": "HSE06, without phonons or spin–orbit coupling, but for the values that name the coupling", "program": "dft"}, "notes": ["Coordinates of k are in the reciprocal axes of the conventional cell."], "caution": "The crystal's structure or ground state is in some doubt; see the notes after the results.", "values": {"band_gap_eV": 4.4, "gap_type": "direct", "valence_top_at": "Γ", "conduction_bottom_at": "Γ", "least_direct_gap_eV": 4.4, "band_gap_with_spin_orbit_eV": 4.4}, "structure": {"cell": {"a": 8.482, "b": 5.816, "c": 8.754, "beta": 113.81}, "sites": [["La", "2a", 0.2022, 0, 0.0852], ["La", "2a", 0.1789, 0.5115, 0.7419], ["Ti", "2a", 0.0988, 0.4643, 0.3055], ["Ti", "2a", 0.4737, 0.9357, 0.8146], ["Ti", "2a", 0.4956, 0.7334, 0.4771], ["O", "2a", 0.0048, 0.2453, 0.1458], ["O", "2a", 0.0085, 0.724, 0.1933], ["O", "2a", 0.0263, 0.3773, 0.458], ["O", "2a", 0.3126, 0.3708, 0.0311], ["O", "2a", 0.3275, 0.8671, 0.908], ["O", "2a", 0.3466, 0.9755, 0.3924], ["O", "2a", 0.3423, 0.4632, 0.3785], ["O", "2a", 0.4073, 0.7038, 0.6655], ["O", "2a", 0.4345, 0.2205, 0.7035]], "relaxed_in": "r²SCAN", "starting_structure": "a calculated one from the Alexandria database"}, "ground_state": {"method": "r²SCAN", "program": "dft", "energy_above_hull_meV_per_atom": 90, "band_gap_eV": 3.21, "magnetic_order": "none"}, "notes_on_the_results": {"notes": ["The valence bands are as high at the zone-boundary point k = (0.5, 0, 0), to within 0.01 eV.", "Spin–orbit coupling doesn't change the gap in r²SCAN on this structure, and so is taken not to change HSE06's.", "The remaining notes are on the crystal's structure and ground state.", "The crystal's relaxation moved far from the starting structure.", "Another structure of this formula, one from the Materials Project in space group C2, lies 60 meV per atom below the crystal."], "on_the_method": {"known_error": "In our tests on 35 oxides of early transition metals to which it gave over 4 eV, HSE06's gap was always wider than the measured one, mostly an edge of absorption, by 1.0 eV on average."}}, "run_times": {"this_property": ["HSE06 single point with band energies (28 atoms, 18 k-points, bands at 8 k-points): 39 s on 16 vCPUs (AMD EPYC).", "r²SCAN+SOC single point with band energies (28 atoms, 24 k-points, with a search for the band edges over many further k-points): 3.0 min on 16 vCPUs (AMD EPYC).", "Together these used 58 vCPU-minutes.", "Of these, the runs added for a study of the band edges with spin–orbit coupling (methods run: r²SCAN+SOC) used 48 vCPU-minutes.", "A calculation may also rest on runs that weren't added for it."]}}